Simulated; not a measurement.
{"formula": "Sr6BiAl(BO3)6", "space_group": "R-3", "property": "surface energy and band edges", "of": {"face": "(3 -2 -1 2)", "termination": "half a plane of O, with O at 0.13 Å, half a plane of O at 0.64 Å and O at 0.84 Å beneath it as cut"}, "method": {"name": "r²SCAN on a slab, with HSE06 for the band edges that are marked so", "program": "dft", "known_error": "In our tests on ten faces, ionisation energies were on average 0.4 eV off in HSE06 and 0.8 in r²SCAN, and up to 1.1 and 1.7 too low (MgO), and seven faces' affinities 0.3 and 0.4 eV off on average, and up to 0.9 and 1.2; the surface energy is untested."}, "notes": ["The band edges are the crystal's own, and leave out the face's states in the gap.", "The cut isn't flat, but goes round some atoms.", "The cut breaks 16.8 Sr–O (2.50 to 2.87 Å), 3.0 Al–O (1.92 Å) and 1.5 Bi–O (2.36 Å) bonds per nm², for the two new faces together.", "The slab is bare and stoichiometric. A learned potential (PET-OMat) chose its cut and starting positions, from which r²SCAN relaxed it, with its middle held. A reconstruction may have been missed.", "The remaining notes are on the crystal's structure and ground state.", "With spin–orbit coupling a gap in r²SCAN is usually too narrow, so it needn't be nearer the real one than the gap without."], "caution": "Some of these results are doubtful; see the notes after them.", "structure": {"cell": {"a": 12.234, "c": 9.146}, "sites": [["Sr", "18f", 0.0419, 0.472, 0.3039], ["Bi", "3a", 0, 0, 0], ["Al", "3b", 0, 0, 0.5], ["B", "18f", 0.0572, 0.1914, 0.2471], ["O", "18f", 0.0073, 0.2619, 0.1965], ["O", "18f", 0.0322, 0.866, 0.1572], ["O", "18f", 0.0386, 0.1485, 0.3896]], "relaxed_in": "r²SCAN", "starting_structure": "a calculated one from the Materials Cloud three-dimensional crystals database, as copied in the data set Massive Atomic Diversity", "slab": {"atoms": 192, "thickness_A": 18.1, "surface_cell": {"a": 9.33, "b": 14.45, "gamma": 103.4}}}, "values": {"surface_energy_J_per_m2": 0.85, "ionisation_energy_eV": 5.94, "electron_affinity_eV": 1.17, "ionisation_energy_hse06_eV": 6.5, "electron_affinity_hse06_eV": 0.93, "gap_at_face_eV": 3.78, "filled_surface_states_above_valence_top_eV": 0.66, "empty_surface_states_below_conduction_bottom_eV": 0.33, "tensile_surface_stress_averaged_over_directions_N_per_m": -0.2, "outer_atoms_move_out_from_slab_middle_A": {"O": -0.52}}, "ground_state": {"method": "r²SCAN", "program": "dft", "energy_above_hull_meV_per_atom": 0, "magnetic_order": "none"}, "notes_on_the_results": {"notes": ["Relaxing moves O atoms by up to 1.1 Å, so the values are of a face that has rearranged, and may no longer end as it was cut.", "The surface energy isn't converged with thickness: a thinner slab gives 0.93 J/m².", "The gap at the face isn't converged with thickness: a thinner slab's is at most 3.47 eV.", "The values leave out spin–orbit coupling, which takes the crystal's gap from 4.77 to 3.72 eV, and can move both band edges.", "The remaining notes are on the crystal's structure and ground state.", "Without spin–orbit coupling, a wide gap in r²SCAN of an oxide of Bi is typically within about 10% of the measured edge of absorption."]}, "run_times": {"this_property": ["The learned potential PET-OMat, first guess at the structure, which DFT may not use (32 atoms): 13 s on 4 vCPUs (AMD EPYC).", "The learned potential PET-OMat, screening and relaxations of candidate slabs, 5 runs: from 11 s (at most 128 atoms) to 16 min (at most 128 atoms, 12 faces) on 16 vCPUs, summing to 47 min.", "r²SCAN relaxation in a fixed cell, 6 runs (cell with vacuum): from 1.9 min (160 atoms, 3 k-points, 8 steps) to 6.5 min (256 atoms, 3 k-points, 14 steps) on 16 vCPUs (AMD EPYC), summing to 21 min.", "r²SCAN single point, 12 runs: from 24 s (64 atoms, 24 k-points) to 6.6 min (96 atoms, 64 k-points, cell with vacuum) on 16 vCPUs, summing to 22 min.", "r²SCAN single point, 3 runs (32 atoms): from 30 s (30 k-points) to 46 s (48 k-points) on 4 vCPUs (AMD EPYC), summing to 1.8 min.", "r²SCAN single point with band energies, 3 runs (cell with vacuum): from 5.0 min (256 atoms, 3 k-points, bands at 11 k-points) to 5.5 min (192 atoms, 6 k-points, bands at 14 k-points) on 16 vCPUs (AMD EPYC), summing to 16 min.", "r²SCAN single point with band energies (32 atoms, 3×3×3 k-mesh, bands at 1 k-point): 18 s on 4 vCPUs (AMD EPYC).", "HSE06 single point with band energies (32 atoms, 3×3×3 k-mesh, bands at 3 k-points): 43 s on 16 vCPUs (AMD EPYC).", "HSE06 single point, 2 runs (128 atoms, 2 k-points, cell with vacuum): 18 to 31 min each on 32 vCPUs (AMD EPYC).", "Together these used 55 vCPU-hours.", "These runs were for 4 cuts of its faces together."]}}